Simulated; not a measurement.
{"formula": "Sc4CBi2", "space_group": "I4/mmm", "property": "electric field gradients and quadrupole couplings", "method": {"name": "r²SCAN", "program": "dft", "known_error": "In our tests on 74 crystals, none a known magnet or with a U, 83 quadrupole couplings lay typically 10% from the measured ones, but small ones can be far off, and in four salts with nearly degenerate d orbitals Fe's Mössbauer splittings were mostly 1.6 to 3 times too large."}, "notes": ["The gradients are for atoms at rest. Vzz is the tensor's principal value of largest size. A coupling is the size of eQVzz/h, for the isotope's tabulated quadrupole moment Q (Stone, IAEA, INDC(NDS)-0833, 2021, and for Bi arXiv:2503.19488). A site's number counts its element's sites in the structure's order. The gradients are calculated with harder PAW data than usual, which can change the gradients at elements other than Bi by about a tenth.", "Spin–orbit coupling is left out, which can move the gradients at and beside Bi. In our tests it moved some heavy elements' by next to nothing, and Bi's in Bi₂Se₃ by over half.", "The gradients are those of the magnetic state, whose order, uneven filling of the orbitals or slight distortion can give a site a gradient or an asymmetry that the structure's symmetry forbids. Where it makes a site's atoms differ, the largest is given. An NQR line leaves out the hyperfine field of that order, which would split it."], "caution": "Some of these results are doubtful; see the notes after them.", "structure": {"cell": {"a": 4.503, "c": 15.111}, "sites": [["Sc", "4c", 0, 0.5, 0], ["Sc", "4e", 0, 0, 0.1494], ["C", "2a", 0, 0, 0], ["Bi", "4e", 0, 0, 0.3529]], "relaxed_in": "r²SCAN", "starting_structure": "a calculated one from the Open Quantum Materials Database"}, "values": {"sites": {"Sc1": {"Vzz_1e21_V_per_m2": -11.7, "asymmetry": 0.13, "isotope": "45Sc", "quadrupole_coupling_size_MHz": 62.0, "highest_NQR_line_MHz": 13.3}, "Sc2": {"Vzz_1e21_V_per_m2": -5.87, "asymmetry": 0.0, "isotope": "45Sc", "quadrupole_coupling_size_MHz": 31.2, "highest_NQR_line_MHz": 6.7}, "C": {"Vzz_1e21_V_per_m2": 0.18, "asymmetry": 0.0}, "Bi": {"Vzz_1e21_V_per_m2": -9.78, "asymmetry": 0.0, "Vzz_axis": "along c (towards a neighbouring Sc)", "isotope": "209Bi", "quadrupole_coupling_size_MHz": 99.8, "highest_NQR_line_MHz": 16.6}}}, "ground_state": {"method": "r²SCAN", "program": "dft", "energy_above_hull_meV_per_atom": 0, "magnetic_order": "ferromagnetic", "kind_of_order_is_decided_in_this_method": false}, "notes_on_the_results": {"notes": ["By Löwdin's projections, Bi's p orbital along the axis of Vzz holds 1.38 electrons, and the two across it 1.35 each on average. These counts move charge from anions to cations, so they compare only between sites with like neighbours, and to about 0.03 electron. In our tests an imbalance of under 0.2 electron followed the gradient poorly.", "At Sc1, Sc2 and C, a coarser mesh of k-points may change the gradient by up to a quarter, or by 0.04 × 10²¹ V/m² where it is small.", "The remaining notes are on the crystal's structure and ground state.", "The magnetic order is undecided, since the lowest states are too close to rank with confidence. DFT often gives a metal weak moments that the real one lacks, so this one's may not be real."]}, "run_times": {"this_property": ["r²SCAN single point with electric field gradients, 2 runs (7 atoms, spin-polarised, 800 eV cutoff): 41 s (1,200 k-points) and 2.4 min (2,700 k-points) on 16 vCPUs (AMD EPYC).", "r²SCAN single point (7 atoms, 576 k-points, spin-polarised): 48 s on 4 vCPUs (AMD EPYC).", "Together these used 52 vCPU-minutes."]}}